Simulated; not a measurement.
{"formula": "MgBeS2", "space_group": "I-42d", "property": "surface energy and band edges", "of": {"face": "(1 0 2)", "termination": "S, with Mg2Be2S2 at 0.18 Å beneath it as cut"}, "method": {"name": "r²SCAN on a slab, with HSE06 for the band edges that are marked so", "program": "dft", "known_error": "In our tests on ten faces, ionisation energies were on average 0.4 eV off in HSE06 and 0.8 in r²SCAN, and up to 1.1 and 1.7 too low (MgO), and seven faces' affinities 0.3 and 0.4 eV off on average, and up to 0.9 and 1.2; the surface energy is untested."}, "notes": ["The cut breaks 5.1 Be–S (2.13 Å) and 5.1 Mg–S (2.44 Å) bonds per nm², for the two new faces together.", "The slab is bare and stoichiometric. A learned potential (PET-OMat) chose its cut and starting positions, from which r²SCAN relaxed it, with its middle held. A reconstruction may have been missed.", "The remaining notes are on the crystal's structure and ground state.", "The gap in r²SCAN is typically 20 to 30% too narrow, by our tests."], "structure": {"cell": {"a": 5.361, "c": 10.105}, "sites": [["Mg", "4a", 0, 0, 0], ["Be", "4b", 0, 0, 0.5], ["S", "8d", 0.2986, 0.25, 0.125]], "relaxed_in": "r²SCAN", "starting_structure": "a calculated one from the Alexandria database", "slab": {"atoms": 72, "thickness_A": 16.5, "surface_cell": {"a": 5.36, "b": 14.73, "gamma": 90.0}}}, "values": {"surface_energy_J_per_m2": 0.63, "ionisation_energy_eV": 6.66, "electron_affinity_eV": 3.0, "ionisation_energy_hse06_eV": 7.04, "electron_affinity_hse06_eV": 2.86, "gap_at_face_eV": 3.66, "tensile_surface_stress_averaged_over_directions_N_per_m": 0.2, "outer_atoms_move_out_from_slab_middle_A": {"S": 0.03}}, "ground_state": {"method": "r²SCAN", "program": "dft", "energy_above_hull_meV_per_atom": 63, "magnetic_order": "none"}, "run_times": {"this_property": ["The learned potential PET-OMat, first guess at the structure, which DFT may not use (8 atoms): 8 s on 4 vCPUs (AMD EPYC).", "The learned potential PET-OMat, screening and relaxations of candidate slabs, 3 runs (at most 128 atoms): from 35 s (1 face) to 7.0 min (13 faces) on 16 vCPUs (AMD EPYC), summing to 8.5 min.", "r²SCAN relaxation in a fixed cell, 6 runs (cell with vacuum): from 9 s (24 atoms, 9 k-points, 4 steps) to 34 s (72 atoms, 6 k-points, 5 steps) on 16 vCPUs (AMD EPYC), summing to 2.2 min.", "r²SCAN single point, 6 runs: from 9 s (8 atoms, 112 k-points) to 33 s (48 atoms, 3 k-points, cell with vacuum) on 4 vCPUs (AMD EPYC), summing to 1.8 min.", "r²SCAN single point, 6 runs (cell with vacuum): from 15 s (48 atoms, 6 k-points) to 31 s (72 atoms, 8 k-points) on 16 vCPUs (AMD EPYC), summing to 2.2 min.", "r²SCAN single point with band energies, 3 runs (cell with vacuum): from 38 s (40 atoms, 16 k-points, bands at 20 k-points) to 92 s (80 atoms, 8 k-points, bands at 18 k-points) on 16 vCPUs (AMD EPYC), summing to 3.6 min.", "r²SCAN single point with band energies, 2 runs (8 atoms, bands at 1 k-point): 5 s (32 k-points) and 6 s (75 k-points) on 4 vCPUs (AMD EPYC).", "HSE06 single point (8 atoms, 32 k-points): 7 s on 16 vCPUs (AMD EPYC).", "HSE06 single point, 3 runs (cell with vacuum): from 20 s (24 atoms, 4 k-points) to 79 s (48 atoms, 6 k-points) on 16 vCPUs (AMD EPYC), summing to 2.7 min.", "Together these used 5.3 vCPU-hours.", "These runs were for 3 cuts of its faces together."]}}